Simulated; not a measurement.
{"formula": "VB2O4", "space_group": "C2/c", "property": "band gap and magnetic moments under pressure", "method": {"name": "r²SCAN+U (U = 1 eV on V), from cells of slightly less and more volume with the shape and atoms relaxed, at 0 K", "program": "dft", "known_error": "In our tests of r²SCAN on nine mostly stiff crystals without moments, the gap's dE/d ln V was on average 1.0 eV from the measured one and its dE/dP 7 meV per GPa, though a soft crystal's error per GPa can be many times that, and those tests say nothing of a magnet's slopes."}, "notes": ["The remaining notes are on the crystal's structure and ground state.", "In our tests on oxides, the gap in r²SCAN with a U missed measured ones by 0.5 eV on average, and was about as often too wide as too narrow.", "r²SCAN+U can choose the wrong magnetic order, or give one to a crystal that really has none."], "structure": {"cell": {"a": 9.576, "b": 5.574, "c": 4.443, "beta": 108.67}, "sites": [["V", "4e", 0, 0.1413, 0.25], ["B", "8f", 0.1864, 0.3928, 0.8752], ["O", "8f", 0.1389, 0.4128, 0.5334], ["O", "8f", 0.1481, 0.1508, 0.9797]], "relaxed_in": "r²SCAN+U (U = 1 eV on V)", "starting_structure": "a calculated one from the Open Quantum Materials Database"}, "values": {"gap_slope_with_pressure_meV_per_GPa": 12.5, "gap_slope_with_log_volume_eV": -2.52, "least_direct_gap_slope_with_log_volume_eV": -2.61, "log_moment_slope_with_log_volume": 0.37, "hydrostatic_bulk_modulus_GPa": 202}, "ground_state": {"method": "r²SCAN+U", "program": "dft", "energy_above_hull_meV_per_atom": 0, "band_gap_eV": 3.66, "magnetic_order": "antiferromagnetic"}, "notes_on_the_results": {"notes": ["With 2% less and more volume (steps of 0.02 in ln V), and the shape and atoms relaxed, in the same magnetic order, the pressure changes by +4.24 and −3.83 GPa, which is a bulk modulus of 202 GPa. Each 1% of volume changes a by 0.37%, b by 0.35% and c by 0.27%, and the angles too.", "The r²SCAN+U gap changes by +50 meV when squeezed and by −51 meV when stretched, so dE/d ln V is −2.52 eV and dE/dP is 12.5 meV per GPa.", "The least direct gap changes by +52 meV when squeezed and by −53 meV when stretched, so its dE/d ln V is −2.61 eV and its dE/dP is 12.9 meV per GPa.", "The integral of the spin density's size, which is 0.41 μB per atom, changes by −0.75% when squeezed and by +0.73% when stretched, so d ln m/d ln V is 0.37."]}, "run_times": {"this_property": ["r²SCAN+U relaxation in a fixed cell, 7 runs (28 atoms, 192 k-points, spin-polarised): from 22 s (1 step) to 48 s (5 steps) on 16 vCPUs (AMD EPYC), summing to 4.4 min.", "r²SCAN+U single point with band energies, 3 runs (28 atoms, 192 k-points, spin-polarised): from 19 s to 35 s (both of those: bands at 55 k-points) on 16 vCPUs (AMD EPYC), summing to 79 s.", "Together these used 91 vCPU-minutes."]}}